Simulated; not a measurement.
{"formula": "Zn(O2)F2", "space_group": "P2/c", "property": "refractive index and optical absorption", "method": {"name": "r²SCAN+rVV10 by independent particles, moved to HSE06's gap, without excitons, local fields, phonons or spin–orbit coupling", "program": "dft", "known_error": "We have no test on magnets, and in our tests on 54 other crystals with direct gaps over 1.2 eV, it missed the refractive index measured below the gap by 3% on average."}, "notes": ["In a magnet one shift for all transitions is crude, and those within an ion's own shell, which colour many such crystals, are missing. Local fields would lower the index and the absorption most for light polarised perpendicular to its layers. In our tests on four layered semiconductors, that index less the one within the layers was 0.2 to 0.6 too high, so a large birefringence may be half the real one, and a small one many times too small or of the wrong sign.", "The onsets share the error of HSE06's gap. We have no test on such magnets, and in our tests on 44 magnetic insulators of 3d metals HSE06 missed the measured gap by 0.7 eV on average.", "The remaining notes are on the crystal's structure and ground state.", "A non-collinear magnetic order, of which none was calculated, may be lower.", "Where the moments lie on non-metals, the gap in r²SCAN+rVV10 can be far narrower than a hybrid functional's.", "r²SCAN+rVV10 can choose the wrong magnetic order, or give one to a crystal that really has none."], "caution": "Some of these results are doubtful; see the notes after them.", "structure": {"cell": {"a": 8.045, "b": 3.092, "c": 5.378, "beta": 90.67}, "sites": [["Zn", "2e", 0, 0.2492, 0.25], ["O", "4g", 0.425, 0.1895, 0.248], ["F", "4g", 0.121, 0.2509, 0.9189]], "relaxed_in": "r²SCAN+rVV10", "starting_structure": "a calculated one from the Alexandria database"}, "values": {"refractive_index_at_long_wavelengths": 1.46, "electronic_permittivity": 2.15, "refractive_index_at_589_nm": 1.48, "refractive_index_at_589_nm_by_polarisation": {"along b": 1.44, "along c": 1.45, "along a": 1.54}, "birefringence_at_long_wavelengths": 0.096, "birefringence_at_589_nm": 0.095, "abbe_number": 49, "onset_of_direct_absorption_at_1_per_μm_eV": 4.83, "onset_above_band_gap_eV": 0.01, "onset_of_direct_absorption_at_10_per_μm_eV": 4.85, "direct_absorption_at_589_nm_per_μm": 0, "efficiency_of_an_ideal_solar_cell_0.5_μm_thick_by_direct_absorption_percent": 0.0}, "ground_state": {"method": "r²SCAN+rVV10", "program": "dft", "energy_above_hull_meV_per_atom": 60, "magnetic_order": "antiferromagnetic"}, "notes_on_the_results": {"notes": ["Every transition is moved up by 1.90 eV, which makes the least direct gap 4.83 eV, as in HSE06. That is also its band gap, to within 0.02 eV.", "The transition across r²SCAN+rVV10's least direct gap is weak: its Kane energy 2|p|²/m is 0.11 eV, as a mean over polarisations. No transition at that point up to 3.0 eV higher has a mean Kane energy of 1 eV. But absorption is strong just above that gap, so the transition across the least direct gap doesn't describe the edge.", "Some polarisation reaches 1 per μm at 4.83 eV, but from 5.69 to 6.68 eV none does, and only at 6.76 eV do they all. The first polarisation lies along c and the last at 28° from c, 27° apart. In between, the strongest absorption falls back to 0.10 per μm, at 6.12 eV.", "Up to 12 eV, the mean ε₂, smoothed by 0.1 eV, has peaks of 1.1 at 5.2 eV, 0.22 at 7.1 eV and 8.2 at 9.6 eV.", "A weaker band lies below the main absorption, and the onset at 1 per μm may be either's.", "The remaining notes are on the crystal's structure and ground state.", "The crystal's relaxation began in space group P-3m1 with 5 atoms in the primitive cell, and didn't keep that symmetry."]}, "run_times": {"this_property": ["HSE06 single point with band energies (20 atoms, 36 k-points, bands at 5 k-points, spin-polarised): 71 s on 16 vCPUs (AMD EPYC).", "r²SCAN+rVV10 single point with independent-particle optics (20 atoms, 144 k-points, 135 bands, k·p interpolation between the k-points, spin-polarised): 52 s on 16 vCPUs (AMD EPYC).", "r²SCAN+rVV10 single point with independent-particle optics (20 atoms, 144 k-points, 1 k-point for the optics, 32 empty bands, spin-polarised): 52 s on 16 vCPUs (AMD EPYC).", "Together these used 47 vCPU-minutes."]}}